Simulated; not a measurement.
{"formula": "AgNb3O8", "space_group": "Ibam", "property": "dielectric response", "method": {"name": "r²SCAN perturbation theory, at 0 K", "program": "dft", "known_error": "In our tests against measurements, in r²SCAN, electronic permittivities over 5, in transition metals' compounds, were typically 16% too high (12 crystals), and static ones over 40 were from 6 to 130% too high, the largest worst (8, mostly measured at room temperature)."}, "notes": ["The indices and the reflectance, at normal incidence, hold well below the gap and above the vibrations, and the polarisability is by Clausius and Mossotti's relation. A single permittivity is a mean over directions, and the single index and the reflectance follow from the mean electronic permittivity. The principal indices are listed lowest first, and the birefringence is their spread.", "Tensors have x along a and y in the plane of a and b, and a Born tensor is that of the atom at its site's listed position, with a row for each direction of the field. An element's sites are numbered in the structure's order.", "The listed frequencies are harmonic, at Γ and transverse, with each degenerate set given once. Stability away from Γ wasn't calculated.", "The remaining notes are on the crystal's structure and ground state.", "The measured crystal that matches it was made under high pressure, and may be only metastable at normal pressure.", "A real form can lie above another if it is made at high pressure or temperature. DFT can also misrank two forms, as r²SCAN puts rutile above anatase, and hcp Co above bcc.", "r²SCAN puts Cu's and Ag's filled d levels too high, so such a compound's gap is typically 0.8 to 1.5 eV too narrow, and can close."], "values": {"static_permittivity": 53.1, "electronic_permittivity": 6.49, "ionic_permittivity": 46.6, "refractive_index": 2.55, "principal_refractive_indices": [2.496, 2.542, 2.601], "birefringence": 0.105, "reflectance_below_the_gap": 0.19, "electronic_polarisability_Å3_per_formula_unit": 20.8, "static_permittivity_tensor": [[75.5, 0, 0], [0, 59.8, 0], [0, 0, 24.1]], "electronic_permittivity_tensor": [[6.46, 0, 0], [0, 6.77, 0], [0, 0, 6.23]], "born_charges_e": [{"site": "Ag", "mean": 1.51, "tensor": [[1.52, 0, 0], [0, 1.68, 0], [0, 0, 1.32]]}, {"site": "Nb1", "mean": 7.26, "tensor": [[6.73, 0, 0], [0, 8.28, 0], [0, 0, 6.76]]}, {"site": "Nb2", "mean": 6.83, "tensor": [[7.52, -0.5, 0], [-0.97, 6.56, 0], [0, 0, 6.4]]}, {"site": "O1", "mean": -2.69, "tensor": [[-4.88, -0.19, 0], [-0.67, -1.75, 0], [0, 0, -1.45]]}, {"site": "O2", "mean": -2.58, "tensor": [[-2.12, -1.45, 0], [-1.41, -2.84, 0], [0, 0, -2.78]]}, {"site": "O3", "mean": -2.97, "tensor": [[-2.32, 1.2, 0.37], [1.44, -3.48, -1.2], [0.58, -1.25, -3.11]]}], "infrared_active_frequencies_cm-1": [65, 73, 76, 96, 108, 118, 182, 198, 234, 253, 264, 288, 320, 325, 334, 338, 365, 419, 426, 494, 514, 541, 584, 659, 678, 762, 826], "permittivity_that_each_adds": [2.56, 0.08, 12.8, 0.25, 1.87, 13.6, 0.77, 0.44, 1.96, 3.04, 1.18, 0.21, 0.09, 1.09, 0.21, 1.22, 0.16, 0.13, 0.12, 1.74, 1.85, 0.27, 0.88, 0.05, 0.01, 0.04, 0.01], "other_optical_frequencies_cm-1": [62, 71, 83, 122, 131, 141, 154, 163, 167, 174, 198, 204, 224, 238, 246, 248, 258, 275, 281, 293, 306, 307, 353, 363, 392, 411, 414, 425, 440, 473, 477, 511, 517, 606, 624, 699, 711, 736, 762, 793, 823, 835], "highest_polar_longitudinal_frequency_cm-1": 832}, "structure": {"cell": {"a": 7.396, "b": 10.359, "c": 7.048}, "sites": [["Ag", "4a", 0, 0, 0.25], ["Nb", "4b", 0.5, 0, 0.25], ["Nb", "8j", 0.2453, 0.2338, 0], ["O", "8j", 0.0124, 0.1684, 0], ["O", "8j", 0.1097, 0.5744, 0], ["O", "16k", 0.1924, 0.3581, 0.1994]], "relaxed_in": "r²SCAN", "starting_structure": "a measured one from the Crystallography Open Database"}, "ground_state": {"method": "r²SCAN", "program": "dft", "energy_above_hull_meV_per_atom": 9, "magnetic_order": "none"}, "notes_on_the_results": {"notes": ["Of the 46.6 that the ions add to the mean permittivity, 13.6 comes from the vibration at 118 cm⁻¹ (kinetic energy 76% O and 24% Nb) and 12.8 from that at 76 cm⁻¹ (88% O). The lowest vibration that adds 0.1 or more is at 65 cm⁻¹ (65% Ag, 23% Nb and 12% O), and adds 2.56. The polar vibrations' mean frequency, weighted by what each adds and taken over inverse squares, is 106 cm⁻¹.", "The lowest optical vibration's kinetic energy is 98% Ag, and the highest one's 96% O.", "The structure's symmetry forbids piezoelectricity.", "The remaining notes are on the crystal's structure and ground state.", "The crystal lies 9 meV per atom above another structure of this formula, one built by analogy with a form of AgTa₃O₈, in space group P2_1/c."]}, "run_times": {"this_property": ["r²SCAN DFPT Γ-point phonons, permittivity and Born charges with their ground state (24 atoms, 72 k-points, further k-points of its own for the field's response): 6 s on one H100 GPU.", "r²SCAN DFPT Γ-point phonons with their ground state (24 atoms, 6×6×6 k-mesh): 2.9 min on 16 vCPUs (AMD EPYC).", "Together these used 46 vCPU-minutes and 6 s of an H100."]}}